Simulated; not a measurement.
{"formula": "TlAsS2O8", "space_group": "R-3", "property": "orbital make-up of the electronic states", "method": {"name": "r²SCAN, with Löwdin's projections of the states", "program": "our DFT code", "known_error": "In our tests on 61 crystals, our DFT code and VASP agreed within 0.05 eV on a centre and 1 point on a share nine times in ten, but another choice of orbitals often changes a share by 10 to 60% of itself, and typically moves a centre by 0.1 eV, or by 0.3 for an early metal's d and 0.7 for a metal's p."}, "notes": ["Our DFT code projects the states on free atoms' orbitals, made orthogonal by Löwdin's method, and our own script averages over energy, so counts and shares are approximate.", "A shell's centre is the mean energy of the middle 80% of its filled states, over all its element's atoms, and its marks are the means around their 10% and 90% points. Its count includes its share of the bonds, so a formally empty shell has one too.", "What a shell has below the lowest energy that is counted, as in the 2s bands of N, O and F, is left out, so its count can be short.", "Energies are from the valence-band top, and states are counted down to −12 eV, or −17 for Tl 6s and As 4s. A shell may have gaps between its marks, so its centre is a mean and needn't be a level. Weight in a distant band can pull a mark far out, and the centre too.", "The shares of the highest filled and the lowest empty state are means over any states that are degenerate with them. Those within 0.3 eV can differ, since a flatter band nearby can outweigh that state.", "The rest of the states lies in shells that aren't named, such as most elements' outer s, or in no orbital, as between the atoms.", "These states are calculated without spin–orbit coupling, which would split Tl 6p.", "The remaining notes are on the crystal's structure and ground state.", "The gap in r²SCAN is typically 20 to 30% too narrow, by our tests.", "With spin–orbit coupling a gap in r²SCAN is usually too narrow, so it needn't be nearer the real one than the gap without."], "values": {"filled_shells": {"Tl 6s": {"electrons_per_atom": 2.0, "centre_eV": -2.44, "lower_mark_eV": -4.6, "upper_mark_eV": -0.8}, "Tl 6p": {"electrons_per_atom": 0.4, "centre_eV": -4.01, "lower_mark_eV": -7.7, "upper_mark_eV": -1.6}, "As 4s": {"electrons_per_atom": 1.8, "centre_eV": -8.1, "lower_mark_eV": -12.5, "upper_mark_eV": -0.3}, "As 4p": {"electrons_per_atom": 1.4, "centre_eV": -6.64, "lower_mark_eV": -10.0, "upper_mark_eV": -2.6}, "S 3p": {"electrons_per_atom": 1.2, "centre_eV": -6.8, "lower_mark_eV": -8.3, "upper_mark_eV": -4.1}, "O 2p": {"electrons_per_atom": 4.8, "centre_eV": -3.64, "lower_mark_eV": -7.9, "upper_mark_eV": -1.1}}, "shares_within_0.3_eV_of_the_valence_band_top_percent": {"O 2p": 75, "As 4s": 17, "Tl 6s": 2, "S 3p": 1, "Tl 6p": 1, "the rest": 4}, "shares_within_0.3_eV_of_the_conduction_band_bottom_percent": {"As 4p": 57, "O 2p": 15, "Tl 6p": 7, "S 3p": 4, "the rest": 16}, "shares_of_the_highest_filled_state_percent": {"O 2p": 70, "As 4s": 19, "Tl 6s": 7, "the rest": 4}, "shares_of_the_lowest_empty_state_percent": {"As 4p": 37, "Tl 6p": 32, "O 2p": 8, "S 3p": 2, "the rest": 21}}, "structure": {"cell": {"a": 4.907, "c": 24.987}, "sites": [["Tl", "3a", 0, 0, 0], ["As", "3b", 0, 0, 0.5], ["S", "6c", 0, 0, 0.2379], ["O", "6c", 0, 0, 0.2961], ["O", "18f", 0.0132, 0.293, 0.2176]], "relaxed_in": "r²SCAN", "starting_structure": "a calculated one from the Alexandria database"}, "ground_state": {"method": "r²SCAN", "program": "our DFT code", "energy_above_hull_meV_per_atom": 45, "magnetic_order": "none"}, "run_times": {"this_property": ["Our DFT code, r²SCAN single point with density of states (12 atoms, 6×6×6 k-mesh, 13×13×13 k-mesh for the density of states): 30 s on 16 vCPUs (Intel Xeon)."]}}